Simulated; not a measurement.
{"formula": "Sr2Pd5Sn4", "space_group": "Fmmm", "property": "electric field gradients and quadrupole couplings", "method": {"name": "r²SCAN", "program": "our DFT code", "known_error": "In our tests on 74 crystals, 83 quadrupole couplings of various elements lay typically 10% from the measured ones, and within 25% four times in five, though small ones can be far off."}, "notes": ["The gradients are for atoms at rest. Vzz is the tensor's principal value of largest size. A coupling is the size of eQVzz/h, for the isotope's tabulated quadrupole moment Q (Stone, IAEA, INDC(NDS)-0833, 2021). A site's number counts its element's sites in the structure's order.", "Spin–orbit coupling is left out, which can move the gradients at and beside Sn. In our tests it moved some heavy elements' by next to nothing, and Bi's in Bi₂Se₃ by over half."], "caution": "Some of these results are doubtful; see the notes after them.", "values": {"sites": {"Sr": {"Vzz_1e21_V_per_m2": 3.7, "asymmetry": 0.35, "isotope": "87Sr", "quadrupole_coupling_size_MHz": 27.3, "highest_NQR_line_MHz": 4.5}, "Pd1": {"Vzz_1e21_V_per_m2": -1.79, "asymmetry": 0.44, "Vzz_axis": "along b", "isotope": "105Pd", "quadrupole_coupling_size_MHz": 28.5, "highest_NQR_line_MHz": 8.27}, "Pd2": {"Vzz_1e21_V_per_m2": -4.17, "asymmetry": 0.26, "Vzz_axis": "at 49° to its shortest bond (to Sn)", "isotope": "105Pd", "quadrupole_coupling_size_MHz": 66.5, "highest_NQR_line_MHz": 19.7}, "Pd3": {"Vzz_1e21_V_per_m2": 3.83, "asymmetry": 0.85, "Vzz_axis": "along b", "isotope": "105Pd", "quadrupole_coupling_size_MHz": 61.2, "highest_NQR_line_MHz": 16.6}, "Sn": {"Vzz_1e21_V_per_m2": -15.7, "asymmetry": 0.63}}}, "structure": {"cell": {"a": 6.087, "b": 10.514, "c": 15.952}, "sites": [["Sr", "8i", 0, 0, 0.3638], ["Pd", "4a", 0, 0, 0], ["Pd", "8e", 0.25, 0.25, 0], ["Pd", "8f", 0.25, 0.25, 0.25], ["Sn", "16m", 0, 0.1591, 0.128]], "relaxed_in": "r²SCAN", "starting_structure": "a calculated one from the Alexandria database"}, "ground_state": {"method": "r²SCAN", "program": "our DFT code", "energy_above_hull_meV_per_atom": 69, "magnetic_order": "none"}, "notes_on_the_results": {"notes": ["By Löwdin's projections, Pd1's d orbitals hold 9.39 electrons, and dxy + dx²−y² − (dxz + dyz)/2 − dz² is +0.06, with z along the axis of Vzz; Pd2's d orbitals hold 9.40 electrons, and dxy + dx²−y² − (dxz + dyz)/2 − dz² is +0.08, with z along the axis of Vzz; Pd3's d orbitals hold 9.39 electrons, and dxy + dx²−y² − (dxz + dyz)/2 − dz² is −0.09, with z along the axis of Vzz. These counts move charge from anions to cations, so they compare only between sites with like neighbours, and to about 0.03 electron. A positive imbalance makes Vzz more positive, but uneven p orbitals, which aren't counted, often outweigh it.", "The gradient at Pd1, Pd2 and Pd3 is what is left of large parts that cancel. In our repeats of gradients over 0.3 × 10²¹ V/m² that passed our other checks, our DFT code's and VASP's sizes differed by over a quarter at 3 of 36 sites of Pd and 12 of 55 of Pt.", "At Sr and Sn, a coarser mesh of k-points may change the gradient by up to a quarter, or by 0.04 × 10²¹ V/m² where it is small.", "Where the asymmetry is near 1, Vzz's sign and axis say little."]}, "run_times": {"this_property": ["Our DFT code, r²SCAN single point with electric field gradients, 2 runs (11 atoms): 10 s (384 k-points) and 31 s (768 k-points) on 16 vCPUs (Intel Xeon).", "Our DFT code, r²SCAN single point (11 atoms, 384 k-points): 25 s on 16 vCPUs (Intel Xeon).", "Together these used 18 vCPU-minutes."]}}